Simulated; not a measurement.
{"formula": "NaB3O5", "space_group": "P2_1/c", "property": "an error bar on a formation energy", "method": {"name": "BEEF-vdW's ensemble, starting from the crystal as relaxed in r²SCAN", "program": "VASP 6.6.1", "settings": {"compare": "elements"}, "run_in": "BEEF-vdW", "as_run": ["Energies in BEEF-vdW, by VASP. Each spread is one standard deviation over its ensemble of functionals, with the structures and densities held.", "The crystal was relaxed again in BEEF-vdW, and its volume grew by 4.3%."], "by_quantity": ["formation energy: BEEF-vdW, with its ensemble's spread"], "in_general": "The crystal, its elements and competing phases are relaxed in BEEF-vdW, which has an ensemble of variants (Wellendorff et al., 2012). All variants are GGAs with the same dispersion, so their spread misses shared errors. Of our 124 nonmagnetic compounds, 65% had a measured enthalpy within one spread. BEEF-vdW's formation enthalpies averaged 0.18 eV per atom too shallow for insulators, 0.12 for carbides, nitrides and borides, and about right for intermetallics. VASP gives the energies, their parts, forces and stresses, and ASE makes the ensemble's members from the parts. Our own scripts step the structures to their minima, take differences between phases, and work out the members' spread and shares."}, "notes": ["Energies in BEEF-vdW, by VASP. Each spread is one standard deviation over its ensemble of functionals, with the structures and densities held.", "It wasn't set against any competing phase."], "structure": {"cell": {"a": 8.921, "b": 11.084, "c": 12.066, "beta": 90.32}, "sites": [["Na", "4e", 0.0649, 0.1679, 0.212], ["Na", "4e", 0.3894, 0.0894, 0.0781], ["Na", "4e", 0.4082, 0.6305, 0.0624], ["B", "4e", 0.0138, 0.2213, 0.9168], ["B", "4e", 0.1444, 0.6033, 0.463], ["B", "4e", 0.2061, 0.6187, 0.6632], ["B", "4e", 0.2493, 0.1586, 0.4625], ["B", "4e", 0.2763, 0.1149, 0.6739], ["B", "4e", 0.2923, 0.5377, 0.8446], ["B", "4e", 0.3237, 0.5444, 0.3101], ["B", "4e", 0.3584, 0.1662, 0.8589], ["B", "4e", 0.3644, 0.7391, 0.7867], ["O", "4e", 0.0172, 0.6748, 0.4785], ["O", "4e", 0.0601, 0.6777, 0.674], ["O", "4e", 0.1141, 0.1887, 0.4013], ["O", "4e", 0.1745, 0.5752, 0.3561], ["O", "4e", 0.2242, 0.5185, 0.7445], ["O", "4e", 0.2214, 0.1616, 0.5798], ["O", "4e", 0.2273, 0.568, 0.5522], ["O", "4e", 0.3026, 0.5038, 0.1948], ["O", "4e", 0.3121, 0.0418, 0.4284], ["O", "4e", 0.302, 0.2003, 0.757], ["O", "4e", 0.3208, 0.7129, 0.6817], ["O", "4e", 0.3545, 0.6514, 0.8684], ["O", "4e", 0.3685, 0.2528, 0.443], ["O", "4e", 0.3979, 0.0489, 0.8777], ["O", "4e", 0.42, 0.6508, 0.3145]], "relaxed_in": "r²SCAN", "starting_structure": "a measured one from the Crystallography Open Database"}, "values": {"formation_energy_in_BEEF-vdW_in_eV_per_atom": -2.379, "spread_of_the_formation_energy_over_BEEF-vdW's_ensemble_in_eV_per_atom": 0.215}, "notes_on_the_results": {"notes": ["The crystal was relaxed again in BEEF-vdW, and its volume grew by 4.3%.", "Formation energy: −2.379 eV per atom, with a spread of 0.215, from bcc Na (space group Im-3m), α-rhombohedral B (space group R-3m) and O₂ molecules."], "on_the_method": {"uncertainty_of_the_calculation": {"formation energy": "0.21 eV per atom"}}}, "run_times": {"this_calculation": ["VASP, BEEF-vdW single point, 2 runs (108 atoms): 7.8 min (4 k-points, light settings) and 24 min (16 k-points) on 32 vCPUs.", "The learned potential PET-OMat, finite-difference Hessian to precondition DFT's relaxation (108 atoms): 52 s on 4 vCPUs (AMD EPYC).", "VASP, BEEF-vdW relaxation (108 atoms, 4 k-points, 7 steps): 48 min on 32 vCPUs (Intel Xeon).", "VASP, BEEF-vdW single point with its error ensemble (108 atoms, 16 k-points): 24 min on 32 vCPUs (Intel Xeon).", "VASP, BEEF-vdW single point with its error ensemble, 3 runs: from 9 s (1 atom, 15×15×15 k-mesh) to 4.4 min (2 atoms, 1 k-point, spin-polarised) on 16 vCPUs, summing to 5.2 min.", "Together these used 56 vCPU-hours."]}}